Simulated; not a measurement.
{"title": "A matched pair for the selective deposition of C-doped Si: SiH₃Me, with no inhibitor, on Cl-terminated Si and on SiO₂", "precursor": "SiH₃Me [methylsilane]", "series": ["Selective deposition: SiH₃Me [methylsilane], with no inhibitor, on two surfaces. The first is each member in turn, and the second is amorphous SiO₂ with 4.1 OH per nm²", "Selective deposition: each precursor, with no inhibitor, on two surfaces. The first is Si(100)-(2×1), with one Cl on each dimer atom, and the second is amorphous SiO₂ with 4.1 OH per nm²"], "method": "Plane-wave PAW DFT, on periodic slabs. Learned potentials quenched any glass and proposed the poses and paths, and r²SCAN+rVV10 refined the lowest, so it gives the structures, bond lengths and charges. The other functionals' energies are single points on those structures, with hybrids only where the slab has a gap. A lower pose or path may exist, and only a few sorts of first reaction were searched.", "known_errors": "Such calculations failed our test of whether they predict a measured selectivity. A kinetic rule, which we fixed beforehand, turned their energies into a call of growth on one surface, on the other, or with no selectivity. It was right for 22 of 50 published cases (44%), where always saying “no selectivity” is right for 25. Of the 25 selective cases it got 6 and had 3 backwards, and it called 9 of the other 25 selective. Where all the functionals agreed it was right for 19 of 38. On 24 further cases it got 11, as does that same guess. This tests the slabs, the energies and that rule together, and says nothing of any one energy's accuracy. The simpler comparisons of rates that are given here weren't tested themselves, and neither they nor the methods' agreement should be read as a forecast of whether or where a film grows. Each surface is one small, ideal patch, which is taken to stay as it is. A rate is that of the most reactive site that was found, however scarce, so a face with few such sites can seem as reactive as one with many. Steps, grain boundaries, dirt, later reactions, the precursor's decomposition in the gas and the growth of nuclei are left out, so a ratio of first steps' rates isn't a film's selectivity. This method's transition states missed our check against measurements: r²SCAN+rVV10 put 18 of 19, mostly of small molecules on silicon and metals, lower against the gas than experiments do, and was off by 0.38 eV on average (76% of their mean size, or 3.7 decades in a rate at 250 °C), and rev-vdW-DF2 by 0.30 eV (59%). A second check judged r²SCAN+rVV10's mean errors by pass marks that we fixed beforehand. Its measurements are mostly of small molecules, and its desorptions mostly of weakly bound ones, near 200 K. The 55 free-energy barriers to desorption from metals were 22% off, mostly too high, which passes, but is no better than guessing one value for all (rev-vdW-DF2 was 30% off, mostly too low, and misses). Without Au and Ag r²SCAN+rVV10's error is 32%, which would miss. The 31 on bare oxides and graphite were 18% off, which passes (rev-vdW-DF2 was 29% off, and misses). The 20 prefactors of desorption were 1.5 decades off, mostly too high, which only just passes, but is no better than guessing one value for all. The 16 free-energy barriers to a first reaction on metals were 26% off, mostly too low, which misses (rev-vdW-DF2 was 26% off, mostly too low, and misses). The 14 free-energy barriers to a layer's decomposition on metals were 51% off, mostly too high, which misses, and is no better than guessing one value for all (rev-vdW-DF2 was 50% off, and misses). The worst was four times too high, in a perfect layer that left its fragments no free site, and 3 more layers gave no value. The 10 chances that a precursor reacts at a collision were 4.2 decades off, too high in 8, which misses, and is no better than guessing one value for all (rev-vdW-DF2 was 4.0 decades off, too high in 8, and misses). About half of those references are our estimates from the dose that saturates a face, whereas the calculation is for its best site. The 12 chances that H₂ or CH₄ reacts at a collision with a metal were 1.6 decades off, too high in 12, which passes (rev-vdW-DF2 was 1.0 decades off, too high in 10, and passes). The 43 full layers' densities were 27% off, which misses. On metals the outcome was right for 42 of 43 molecules that react on heating, and 18 of 27 that leave whole, which misses. Another 5 of its slowest cases hadn't ended. No rate was checked for a precursor of Mo, Ru or Hf, on a native oxide, or for any precursor on a layer. The SiO₂ slab isn't in its lowest form. The values here count from the slab as it was prepared, unless they say otherwise.", "definitions": "Energies are electronic ones, in eV, with no zero-point term. A binding energy, a top and a reaction energy count from the surface and the molecule apart, and are negative where they lie lower. A reaction's top is its highest saddle, or what stands in for one, and its products may lie higher still. Its barrier is that top above the whole molecule's bound state, as it's given. No barrier was searched between that state and the gas or a path's start, so the desorption barrier is taken as the binding's size. A reaction's values are those of the site where its path was followed, and its product may lie lower at another. A table of the fastest reaction's rates takes each method's own fastest at each temperature. A star marks what is bound to the surface, and ·H a molecule or ligand that has taken up a hydrogen.", "rates": {"about": "Rates are by transition-state theory, from each named method's energies on r²SCAN+rVV10's structures, with a value for each temperature. The spread is the range of the methods' logarithms. rev-vdW-DF2 and optB88-vdW are close kin, so their agreement shows little. Gases are ideal, with their translation, rigid rotation, symmetry number and spin. Calculated vibrations are r²SCAN+rVV10's harmonic ones, of the whole molecule and of the surface's light atoms that it engages. A small imaginary one counts as real, and any under 50 cm⁻¹ is raised to that. Estimated vibrations come from a rule of ours, which turns a gas's rigid motions into soft vibrations and is fitted to calculated ones, so their prefactors are only typical ones. On 919 calculated states, most of them outside that fit, it misses the free energy's thermal part by 12% on average (about 13-fold in a rate at 280 °C), and by far more with bulky ligands, so it's shifted to match a like calculated state where there is one. Every site is taken to cover 0.2 nm², to match the calculated one, to ignore its neighbours and to trap each molecule that strikes it while it's empty. Desorption follows from that by detailed balance. “At once” marks a constant over kT/h, about 10¹³ s⁻¹, where this theory fails and no spread is given. A reaction's rate is how fast an unreacted site is converted for good, if that were its only reaction. A product can fall back until its by-product leaves, or until a further step uses it up, which is assumed to take a second. Only the time that a site spends unreacted is counted, so a rate can exceed that step's. The rate includes the wait for a molecule, so it can't exceed the collisions, and methods that all reach that limit may still differ on the barrier. Tunnelling, other conformers and a weakly bound molecule's free gliding are left out, so the spread isn't the whole error. These are single steps on an ideal face, and not rates of growth.", "celsius": [400, 500, 600], "pressures_Pa": {"precursor": 10}}, "surfaces": {"Cl-terminated Si": {"is": "Si(100)-(2×1), with one Cl on each dimer atom", "slab's_band_edges_from_the_vacuum_eV": {"r²SCAN+rVV10": {"highest_filled": -6.22, "lowest_empty": -4.71}, "HSE06-D3(BJ)": {"highest_filled": -6.55, "lowest_empty": -4.6}}}, "SiO₂": {"is": "amorphous SiO₂ with 4.1 OH per nm²", "note": "This is one patch of 1.5 nm² of one glass, whose sites differ from each other and from other patches'. It has strained small rings, and hollows about 5 Å deep.", "slab's_band_edges_from_the_vacuum_eV": {"r²SCAN+rVV10": {"highest_filled": -8.15, "lowest_empty": -1.93}, "HSE06-D3(BJ)": {"highest_filled": -9.09, "lowest_empty": -1.75}}}}, "precursor_on_the_clean_surfaces": {"Cl-terminated Si": {"cell": "1.18 nm², 80 atoms before the gas, 2×2 k-points and 510 eV", "whole_molecule": {"held_by": "no bond or hydrogen bond, going by distances", "shortest_distances_Å": {"its Si to the face's Cl": 3.71}, "binding_energy_eV": {"r²SCAN+rVV10": -0.2, "rev-vdW-DF2": -0.18, "optB88-vdW": -0.26, "HSE06-D3(BJ)": -0.23, "ωB97M-V": -0.22, "spread": "0.08 eV (40%)"}, "vibrations": "calculated", "desorption": {"log10_rate_constant_per_second": {"r²SCAN+rVV10": ["at once", "at once", "at once"], "rev-vdW-DF2": ["at once", "at once", "at once"], "optB88-vdW": ["at once", "at once", "at once"], "HSE06-D3(BJ)": ["at once", "at once", "at once"], "ωB97M-V": ["at once", "at once", "at once"]}}}, "fastest_reaction_by_r²SCAN+rVV10_at_500_C": {"equation": "Cl* + SiH₃Me → H* + SiH₂MeCl", "sort": "a swap of its H for the face's Cl", "lengths_at_its_top_Å": {"Cl–Si, parting": 2.41, "Si–H, parting": 1.74, "Si–Cl, forming": 2.48, "H–Si, forming": 1.6}, "barrier_eV": {"r²SCAN+rVV10": 1.48, "rev-vdW-DF2": 1.41, "optB88-vdW": 1.44, "HSE06-D3(BJ)": 1.44, "ωB97M-V": 1.55, "spread": "0.14 eV (9%)"}, "top_eV": {"r²SCAN+rVV10": 1.29, "rev-vdW-DF2": 1.23, "optB88-vdW": 1.18, "HSE06-D3(BJ)": 1.21, "ωB97M-V": 1.33, "spread": "0.15 eV (12%)"}, "reaction_energy_with_the_by_product_in_the_gas_eV": {"r²SCAN+rVV10": -0.13, "rev-vdW-DF2": -0.1, "optB88-vdW": -0.07, "HSE06-D3(BJ)": -0.08, "ωB97M-V": -0.13, "spread": "0.06 eV (46%)"}, "desorption_barrier_of_the_by_product_eV": {"r²SCAN+rVV10": 0.25, "rev-vdW-DF2": 0.23, "optB88-vdW": 0.34, "HSE06-D3(BJ)": 0.3, "ωB97M-V": 0.28, "spread": "0.11 eV (44%)"}, "vibrations": "calculated", "log10_prefactor_per_second_at_500_C": 10.9}, "log10_rate_of_the_fastest_reaction_per_site_per_second": {"r²SCAN+rVV10": [-9.4, -8.0, -7.0], "rev-vdW-DF2": [-8.9, -7.6, -6.6], "optB88-vdW": [-8.6, -7.3, -6.3], "HSE06-D3(BJ)": [-8.8, -7.5, -6.5], "ωB97M-V": [-9.6, -8.3, -7.2], "spread": [1.0, 1.0, 0.9]}, "other_reactions": [{"equation": "SiH₃Me → SiH₂Me* + H*, opening one of the face's Si–Si bonds", "doubts": ["Some of these results are doubtful; see the notes after them."], "r²SCAN+rVV10": {"top_eV": 1.96, "reaction_energy_eV": 0.76}, "notes_on_the_results": {"doubts": ["At 500 °C its product mostly falls back.", "A stretch of its way has no located saddle, and a higher one may lie there."]}}]}, "SiO₂": {"cell": "1.45 nm², 101 atoms before the gas, 1×1 k-points and 540 eV", "whole_molecule": {"held_by": "no bond or hydrogen bond, going by distances", "shortest_distances_Å": {"its H to the face's H": 2.08}, "bader_charge_of_the_bound_molecule_e": 0.02, "binding_energy_eV": {"r²SCAN+rVV10": -0.48, "rev-vdW-DF2": -0.48, "optB88-vdW": -0.65, "HSE06-D3(BJ)": -0.6, "ωB97M-V": -0.53, "spread": "0.17 eV (35%)"}, "vibrations": "calculated", "desorption": {"log10_prefactor_per_second_at_500_C": 14.6, "log10_rate_constant_per_second": {"r²SCAN+rVV10": [12.2, 12.5, 12.7], "rev-vdW-DF2": [12.2, 12.5, 12.7], "optB88-vdW": [10.9, 11.4, 11.7], "HSE06-D3(BJ)": [11.3, 11.7, 12.0], "ωB97M-V": [11.8, 12.2, 12.4], "spread": [1.3, 1.1, 1.0]}}}, "fastest_reaction_by_r²SCAN+rVV10_at_500_C": {"equation": "O–H* + SiH₃Me → O–SiH₂Me* + H₂", "sort": "exchange of its H with the face's O–H", "lengths_at_its_top_Å": {"O–H, parting": 1.18, "Si–H, parting": 1.72, "H–H, forming": 1.03, "Si–O, forming": 1.84}, "barrier_eV": {"r²SCAN+rVV10": 1.49, "rev-vdW-DF2": 1.5, "optB88-vdW": 1.56, "HSE06-D3(BJ)": 1.64, "ωB97M-V": 1.78, "spread": "0.29 eV (19%)"}, "top_eV": {"r²SCAN+rVV10": 1.01, "rev-vdW-DF2": 1.02, "optB88-vdW": 0.91, "HSE06-D3(BJ)": 1.05, "ωB97M-V": 1.25, "spread": "0.34 eV (34%)"}, "reaction_energy_with_the_by_product_in_the_gas_eV": {"r²SCAN+rVV10": -1.1, "rev-vdW-DF2": -1.08, "optB88-vdW": -1.28, "HSE06-D3(BJ)": -1.07, "ωB97M-V": -1.13, "spread": "0.21 eV (19%)"}, "desorption_barrier_of_the_by_product_eV": {"r²SCAN+rVV10": 0.04, "rev-vdW-DF2": 0.05, "optB88-vdW": 0.07, "HSE06-D3(BJ)": 0.06, "ωB97M-V": 0.05, "spread": "0.03 eV"}, "vibrations": "calculated", "log10_prefactor_per_second_at_500_C": 10.8}, "log10_rate_of_the_fastest_reaction_per_site_per_second": {"r²SCAN+rVV10": [-6.8, -5.9, -5.2], "rev-vdW-DF2": [-6.9, -5.9, -5.2], "optB88-vdW": [-6.0, -5.2, -4.5], "HSE06-D3(BJ)": [-7.1, -6.1, -5.4], "ωB97M-V": [-8.6, -7.5, -6.5], "spread": [2.6, 2.3, 2.0]}}}, "comparison": {"about": "These are calculated steps on ideal slabs, and no forecast of whether or where a film grows, even where the methods agree. A rule that we built on such steps called 22 of 50 published cases of selective deposition rightly (44%), where always saying “no selectivity” gets 25. What follows comes from the same states as the rates above. The precursor's uptake is how often an empty site gains it for at least a second. Where the bound molecule stays that long, every collision is assumed to count, less any that a calculated saddle before that state turns back. Otherwise it's the collisions times the chance of its likeliest reaction that leaves its central atom there. It has a range where a product can fall back or carry that atom off, or where the whole molecule, if it ignored its neighbours, would fill most sites but leaves within a second, as the further step that uses that state up takes a second or no time. Where r²SCAN+rVV10 has a by-product leave within that second, its calculated exit is the further step, and gives no range.", "log10_of_the_precursor's_uptake_on_Cl-terminated Si_over_that_on_SiO₂": {"r²SCAN+rVV10": ["-11.7 to -2.5", "-11.9 to -2.1", "-12.0 to -1.8"], "rev-vdW-DF2": ["-11.5 to -2.0", "-11.7 to -1.7", "-11.9 to -1.4"], "optB88-vdW": ["-11.8 to -2.5", "-11.9 to -2.1", "-12.1 to -1.8"], "HSE06-D3(BJ)": ["-10.8 to -1.7", "-11.1 to -1.4", "-11.3 to -1.2"], "ωB97M-V": ["-8.9 to -1.0", "-9.4 to -0.8", "-9.8 to -0.6"], "spread": [2.9, 2.5, 2.3]}, "at_500_C": "By r²SCAN+rVV10, on Cl-terminated Si the precursor is taken up by reacting (SiH₃Me → SiH₂Me* + H*, opening one of the face's Si–Si bonds), at under 10^-10 s⁻¹, or at about 10^-8 s⁻¹ if the product of another path (Cl* + SiH₃Me → H* + SiH₂MeCl), which can fall back or desorb, is used up at once. On Cl-terminated Si part of that reaction's way has no calculated top, so the rate may be too high. On SiO₂ the precursor is taken up by reacting (O–H* + SiH₃Me → O–SiH₂Me* + H₂), at about 10^-6 s⁻¹. Its calculated uptake is at least tenfold faster on SiO₂ by r²SCAN+rVV10, rev-vdW-DF2, optB88-vdW and HSE06-D3(BJ), but left undecided between the two by ωB97M-V. It's under 10^-4 s⁻¹ on both by all 5 methods."}, "run_times": {"about": "Measured hours of all the calculations that this pair draws on, most of which other records share. A card is a GPU.", "programs": ["dft", "dft", "PET-MAD-S 1.6.0", "simple-dftd3 1.7"], "r²SCAN+rVV10": {"core_hours": 78.65}, "rev-vdW-DF2": {"core_hours": 4.83}, "optB88-vdW": {"core_hours": 4.59}, "HSE06-D3(BJ)": {"core_hours": 17.95, "card_hours": 0.01}, "ωB97M-V": {"core_hours": 102.91, "card_hours": 0.02}, "searches, and other runs": {"core_hours": 47.4, "card_hours": 0.07}}}